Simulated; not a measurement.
{"formula": "MgZn7O8", "space_group": "P3m1", "property": "Bader charges", "method": {"name": "r²SCAN, with Bader's analysis of the density", "program": "our DFT code", "known_error": "In our tests on over 100 crystals, our DFT code's and VASP's mean charges of an element differed by 0.01 e in the median, and by about 0.3 e at most, in perchlorates, where our DFT code's match a calculation with all the electrons."}, "notes": ["Sites are numbered by element in the order of the structure's list, and are given only where an element's atoms differ by 0.05 e or more.", "A Bader charge is not an oxidation state: in a salt it's usually smaller, and in an alloy it also counts how the atoms share the space.", "Our own script averages the atoms' charges, and gives any maximum of the density on a bond between two like atoms of a non-metal or metalloid to those atoms.", "The remaining notes are on the crystal's structure and ground state.", "The gap of an oxide of Zn, Cd, In or tetravalent Sn in r²SCAN is often half the real one."], "values": {"mean_charges_e": {"Mg": 1.74, "Zn": 1.28, "O": -1.34}, "charges_of_unlike_sites_e": {"O1": -1.39, "O2": -1.29, "O3": -1.29, "O4": -1.39}, "mean_basin_volumes_Å3": {"Mg": 5.0, "Zn": 10.6, "O": 13.7}}, "structure": {"cell": {"a": 6.479, "c": 5.198}, "sites": [["Mg", "1a", 0, 0, 0], ["Zn", "1b", "1/3", "2/3", 0.4987], ["Zn", "3d", 0.5007, 0.4993, 0.9979], ["Zn", "3d", 0.8332, 0.1668, 0.5005], ["O", "1a", 0, 0, 0.3794], ["O", "1b", "1/3", "2/3", 0.8801], ["O", "3d", 0.5001, 0.4999, 0.3797], ["O", "3d", 0.8342, 0.1658, 0.881]], "relaxed_in": "r²SCAN", "starting_structure": "a calculated one from the Materials Project"}, "ground_state": {"method": "r²SCAN", "program": "our DFT code", "energy_above_hull_meV_per_atom": 12, "magnetic_order": "none"}, "run_times": {"this_property": ["Our DFT code, r²SCAN single point with Bader charges (16 atoms, 243 k-points): 26 s on 4 vCPUs (AMD EPYC)."]}}